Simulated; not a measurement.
{"formula": "Pd8In2S", "space_group": "Immm", "property": "orbital make-up of the electronic states", "method": {"name": "r²SCAN, with Löwdin's projections of the states", "program": "our DFT code", "known_error": "In our tests on 61 crystals, our DFT code and VASP agreed within 0.05 eV on a centre and 1 point on a share nine times in ten, but another choice of orbitals often changes a share by 10 to 60% of itself, and typically moves a centre by 0.1 eV, or by 0.3 for an early metal's d and 0.7 for a metal's p."}, "notes": ["Our DFT code projects the states on free atoms' orbitals, made orthogonal by Löwdin's method, and our own script averages over energy, so counts and shares are approximate.", "A shell's centre is the mean energy of the middle 80% of its filled states, over all its element's atoms, and its marks are the means around their 10% and 90% points. Its count includes its share of the bonds, so a formally empty shell has one too.", "Energies are from the Fermi level, and states are counted down to −12 eV, or −17 for In 5s, In 5p and S 3p. A shell may have gaps between its marks, so its centre is a mean and needn't be a level. Weight in a distant band can pull a mark far out, and the centre too.", "Densities of states are of both spins, and are converged to about 5%, except beside narrow peaks and in dips. Those at the Fermi level are averaged over about 0.1 eV, so beside a steep edge they take in its tail.", "The rest of the states lies in shells that aren't named, such as most elements' outer s, or in no orbital, as between the atoms. Most metals' empty p shells aren't projected on, so their neighbours' counts and shares take in part of that weight.", "These states are calculated without spin–orbit coupling, which would split In 5p."], "structure": {"cell": {"a": 4.571, "b": 5.681, "c": 13.551}, "sites": [["Pd", "4g", 0, 0.2469, 0], ["Pd", "4i", 0, 0, 0.1909], ["Pd", "8l", 0, 0.2435, 0.3695], ["In", "4j", 0.5, 0, 0.3155], ["S", "2b", 0, 0.5, 0.5]], "relaxed_in": "r²SCAN", "starting_structure": "a calculated one from the Alexandria database"}, "values": {"filled_shells": {"Pd 4d": {"electrons_per_atom": 9.3, "centre_eV": -2.73, "lower_mark_eV": -4.7, "upper_mark_eV": -1.1}, "In 5s": {"electrons_per_atom": 1.1, "centre_eV": -6.24, "lower_mark_eV": -7.9, "upper_mark_eV": -1.5}, "In 5p": {"electrons_per_atom": 2.0, "centre_eV": -3.59, "lower_mark_eV": -5.6, "upper_mark_eV": -0.8}, "S 3p": {"electrons_per_atom": 4.3, "centre_eV": -5.88, "lower_mark_eV": -7.3, "upper_mark_eV": -1.0}}, "states_at_the_fermi_level_per_eV_per_atom": 0.45, "mean_states_per_eV_per_atom_in_ranges_from_the_fermi_level": {"−1.5 to 0 eV": 0.98, "−0.3 to 0 eV": 0.45, "0 to 0.3 eV": 0.36, "0 to 1.5 eV": 0.32}, "shares_at_the_fermi_level_percent": {"Pd 4d": 60, "S 3p": 13, "In 5p": 12, "In 5s": 3, "the rest": 11}, "states_at_the_fermi_level_per_eV_per_atom_of_its_element": {"Pd 4d": 0.37, "In 5s": 0.086, "In 5p": 0.3, "S 3p": 0.64}}, "ground_state": {"method": "r²SCAN", "program": "our DFT code", "energy_above_hull_meV_per_atom": 49, "magnetic_order": "none"}, "notes_on_the_results": {"notes": ["Within 1.5 eV of the Fermi level the density of states, per eV and atom and averaged over about 0.1 eV, is highest (2.36) at the lower end of that range. Within 1.5 eV of the Fermi level it is lowest (0.24) at +0.35 eV.", "The remaining notes are on the crystal's structure and ground state.", "Another structure of this formula, one built by analogy with a form of Pd₈In₂Se, in space group P4/mmm, lies 44 meV per atom below the crystal."]}, "run_times": {"this_property": ["Our DFT code, r²SCAN single point with density of states (11 atoms, 8×8×8 k-mesh, 15×15×15 k-mesh for the density of states): 91 s on 16 vCPUs (Intel Xeon)."]}}